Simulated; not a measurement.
{"formula": "Nb3IrN", "space_group": "Cmcm", "property": "Bader charges", "method": {"name": "r²SCAN, with Bader's analysis of the density", "program": "our DFT code", "known_error": "In our tests on over 100 crystals, our DFT code's and VASP's mean charges of an element differed by 0.01 e in the median, and by about 0.3 e at most, in perchlorates, where our DFT code's match a calculation with all the electrons."}, "notes": ["Sites are numbered by element in the order of the structure's list, and are given only where an element's atoms differ by 0.05 e or more.", "A Bader charge is not an oxidation state: in a salt it's usually smaller, and in an alloy it also counts how the atoms share the space.", "Our own script averages the atoms' charges, and gives any maximum of the density on a bond between two like atoms of a non-metal or metalloid to those atoms.", "Electrons between the atoms, as in an electride, count as an atom's unless the density has a maximum there.", "The values leave out spin–orbit coupling."], "structure": {"cell": {"a": 3.088, "b": 11.053, "c": 8.612}, "sites": [["Nb", "4c", 0, 0.0384, 0.25], ["Nb", "8f", 0, 0.3707, 0.0468], ["Ir", "4c", 0, 0.7455, 0.25], ["N", "4a", 0, 0, 0]], "relaxed_in": "r²SCAN", "starting_structure": "a calculated one from the Alexandria database"}, "values": {"mean_charges_e": {"Nb": 1.24, "Ir": -1.91, "N": -1.8}, "charges_of_unlike_sites_e": {"Nb1": 1.06, "Nb2": 1.33}, "mean_basin_volumes_Å3": {"Nb": 13.6, "Ir": 22.7, "N": 10.0}}, "ground_state": {"method": "r²SCAN", "program": "our DFT code", "energy_above_hull_meV_per_atom": 62, "magnetic_order": "none"}, "run_times": {"this_property": ["Our DFT code, r²SCAN single point with Bader charges (10 atoms, 648 k-points): 62 s on 4 vCPUs (Intel Xeon)."]}}